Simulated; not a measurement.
{"formula": "ZrMnGa", "space_group": "Amm2", "property": "magnetic ground state among collinear orders", "method": {"name": "r²SCAN", "program": "dft", "known_error": "On metals of V to Ni other than oxides and halides in our tests, it told rightly whether a magnet has a net moment or is an antiferromagnet in 82 of 96, made strong magnets' net moments 14% too large on average, and gave moments to 13 of 22 that have no magnetic order. Its competing phases and elements may have used any of our builds. Put on one zero, their energies agreed within 0.13 meV per atom in nine of ten, but about one magnetic run in fifty ended in another state."}, "notes": ["The moments are spins alone, and a site's is that within a sphere whose radius is about 0.4 of its atom's shortest bond.", "A label such as Zr1 counts that element's sites, in the structure's order.", "Plain r²SCAN's moments in the antiferromagnetic metals that we tested were about right where the measured ones are large, but 1 to 2 μB too high where those are about 2 μB or less. Plain r²SCAN also gives moments, small or large, to many metals that have no magnetic order.", "r²SCAN's large moments on Mn made several metals' volumes over 5% too large in our tests."], "caution": "Some of these results are doubtful; see the notes after them.", "structure": {"cell": {"a": 8.489, "b": 5.3, "c": 9.039}, "sites": [["Zr", "4c", 0.1816, 0, 0], ["Zr", "4c", 0.3022, 0, 0.3325], ["Mn", "2a", 0, 0, 0.4977], ["Mn", "2b", 0.5, 0, 0.8327], ["Mn", "4d", 0, 0.2454, 0.2543], ["Ga", "4c", 0.2465, 0, 0.6686], ["Ga", "4e", 0.5, 0.2418, 0.0756]], "relaxed_in": "r²SCAN", "starting_structure": "a calculated one from the Materials Project"}, "values": {"magnetic_order": "antiferromagnetic", "kind_of_order_is_decided_in_this_method": true, "net_moment_μB_per_formula_unit": 0.0, "site_moments_μB": {"Zr1": [0.4, -0.4], "Zr2": [0.44, -0.44], "Mn1": [3.26, -3.26], "Mn2": [3.52, -3.52], "Mn3": [3.33, -3.33]}, "list_of_orders": [{"order": "the ground state's order (spins opposed in none of the Mn3–Mn3 pairs at 2.57 Å, half of the Mn1–Mn3 pairs at 2.68 Å and half of the Mn2–Mn3 pairs at 4.52 Å)", "energy_meV_per_magnetic_atom": -14.4}, {"order": "parallel spins on Mn1, Mn2 and Mn3 with Zr1 and Zr2 opposed", "energy_meV_per_magnetic_atom": 0}, {"order": "spins opposed in none of the Mn3–Mn3 pairs at 2.57 Å, none of the Mn1–Mn3 pairs at 2.68 Å and half of the Mn2–Mn3 pairs at 4.52 Å", "energy_meV_per_magnetic_atom": 4.1}, {"order": "spins opposed in all of the Mn3–Mn3 pairs at 2.57 Å, half of the Mn1–Mn3 pairs at 2.68 Å and half of the Mn2–Mn3 pairs at 4.52 Å", "energy_meV_per_magnetic_atom": 29}]}, "ground_state": {"method": "r²SCAN", "program": "dft", "energy_above_hull_meV_per_atom": 47}, "notes_on_the_results": {"notes": ["By their coarse meshes of k-points, the list's energies can be several meV off.", "Spins are parallel out to 2.60 Å, and opposed in half of the Mn1–Mn3 pairs at 2.68 Å and in all of the Mn3–Mn3 pairs at 2.70 Å.", "This is the lowest state found from 18 collinear starts. The list's distances and energies, per Mn, are from rougher runs with fewer k-points, on the structure relaxed from parallel spins. With the two compared states relaxed and with the full k-points, this state lies 27 meV per Mn below the state whose large Mn spins are parallel. The list leaves out further states, from +10.6 up.", "By our own fit to the orders' energies, the couplings compete. So a non-collinear order, which this search leaves out, may be lower.", "In its magnetic order, a distortion shifts atoms by up to 0.04 Å, which is averaged out in the structure that is given."]}}